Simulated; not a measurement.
{"formula": "Nb3SI3Br4", "space_group": "P3m1", "property": "spin–orbit splittings at the band edges", "method": {"name": "r²SCAN with spin–orbit coupling", "program": "dft", "known_error": "In our tests on 11 semiconductors with no atom heavier than tellurium, r²SCAN's split-off energies were typically 5% under the measured ones (in Carrier and Wei, arXiv:cond-mat/0403409), while its gaps are usually too narrow, and its spin splittings have had only one test against measurement (Sakano et al., arXiv:1205.3005)."}, "notes": ["The bands, and so the gap, were made self-consistent with spin–orbit coupling, with no atom moved.", "Coordinates of k are in the reciprocal axes of the conventional cell."], "caution": "The crystal's structure or ground state is in some doubt; see the notes after the results.", "structure": {"cell": {"a": 7.358, "c": 6.541}, "sites": [["Nb", "3d", 0.1311, 0.8689, 0], ["S", "1a", 0, 0, 0.2621], ["I", "3d", 0.5025, 0.4975, 0.2458], ["Br", "1b", "1/3", "2/3", 0.797], ["Br", "3d", 0.8332, 0.1668, 0.7433]], "relaxed_in": "r²SCAN+rVV10", "starting_structure": "a calculated one, made by putting other elements into a structure from the Materials Project or the Crystallography Open Database and relaxing it with the learned potential PET-OMat"}, "values": {"r²SCAN_gap_without_the_coupling_eV": 0.92, "r²SCAN_gap_with_the_coupling_eV": 0.83, "valence_top_at": "near k = (0, 0, 0.12)", "conduction_bottom_at": "near k = (0.04, 0, 0)", "valence_spin_splitting_meV": 28, "valence_spin_splitting_coefficient_α_eV_Å": 0.13, "conduction_spin_splitting_meV": 3, "conduction_spin_splitting_coefficient_α_eV_Å": "under 0.05"}, "ground_state": {"method": "r²SCAN+rVV10", "program": "dft", "energy_above_hull_meV_per_atom": 13, "magnetic_order": "none"}, "notes_on_the_results": {"notes": ["Without the coupling, neither edge is a threefold level that lies clear of the other bands, so no split-off energy is given.", "Spins at the valence edge: the band's two branches lie 28 meV apart. The edge lies 0.120 Å⁻¹ from Γ, where time reversal makes them meet, and 6.7 meV higher than the band there. Near Γ they part by 2αk, with a linear coefficient α of 0.13 eV Å along [0 0 1] and next to nothing across it. The two branches carry next to no spin.", "Spins at the conduction edge: the band's two branches lie 3.4 meV apart. The edge lies 0.041 Å⁻¹ from Γ, where time reversal makes them meet, and under 1 meV lower than the band there. Near Γ they have no splitting that is linear in k, or one with a coefficient under 0.05 eV Å. The fit gives about 0.042, which is too small to be resolved here.", "The remaining notes are on the crystal's structure and ground state.", "At its size, the gap in r²SCAN+rVV10 is typically 20 to 40% too narrow, by our tests, and can be under half the real one."]}, "run_times": {"this_property": ["r²SCAN single point, 2 runs (11 atoms): 6 s (36 k-points) and 11 s (150 k-points) on 4 vCPUs (Intel Xeon).", "r²SCAN single point with band energies (11 atoms, 5×5×5 k-mesh, bands at 74 k-points): 12 s on 16 vCPUs (AMD EPYC).", "r²SCAN single point with band energies (11 atoms, 5×5×5 k-mesh, bands at 13 k-points): 12 s on 4 vCPUs (Intel Xeon).", "r²SCAN+SOC single point with band energies (11 atoms, 4×4×4 k-mesh, with a search for the band edges over many further k-points): 21 s on 16 vCPUs (AMD EPYC).", "Together these used 11 vCPU-minutes."]}}